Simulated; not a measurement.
{"formula": "YSc2AgO", "space_group": "P4/mmm", "property": "relaxed structure and formation energy", "method": {"name": "r²SCAN", "program": "dft", "known_error": "On compounds other than oxides and halides in our tests, it missed measured formation enthalpies by 0.06 eV per atom and volumes by 1.6% on average. Its competing phases and elements may have used any of our builds. Put on one zero, their energies agreed within 0.13 meV per atom in nine of ten, but about one magnetic run in fifty ended in another state."}, "notes": ["A learned potential took the relaxation's first steps, and DFT finished it. No distortion of lower symmetry was looked for, except any that an order of spins or orbitals brings, so the crystal may be unstable against one.", "The hull is built from a list of measured and predicted phases of these elements, in the same method. Most of those were relaxed by a learned potential and then loosely by DFT, which in a few left the potential's cell as it was.", "In our tests the cohesive energies of 22 transition metals missed by 0.4 eV per atom on average, and a compound carries its elements' errors in proportion.", "The states at the Fermi level are averaged over about 0.1 eV.", "The formation energy is relative to hcp Y (ferromagnetic in r²SCAN, unlike the real metal; the moments lower that metal by about 40 meV per Y atom), hcp Sc (ferromagnetic in r²SCAN, unlike the real metal; the moments lower that metal by about 40 meV per Sc atom), fcc Ag and O₂ molecules.", "Our list of phases has no other structure of this formula, so none was compared."], "values": {"formation_energy_eV_per_atom": -1.384, "energy_above_hull_meV_per_atom": 74, "cohesive_energy_eV_per_atom": 4.96, "band_gap_eV": 0.0, "states_at_fermi_level_per_eV_per_atom": 0.87, "unenhanced_sommerfeld_coefficient_mJ_per_K2_per_mol_of_atoms": 2.04, "density_g_per_cm3": 5.47, "volume_Å3_per_atom": 18.38, "magnetic_order": "none", "dimensions_of_bonding": 3, "is_polar": false, "nearest_neighbours_Å": {"Sc–O": 2.21, "Y–O": 2.36, "Y–Ag": 3.12}, "neighbours": {"Y": "2 O at 2.36 Å (180° apart), 4 Ag at 3.12 Å and 8 Sc at 3.23 Å", "Sc": "2 O at 2.21 Å (180° apart), 4 Sc at 3.12 Å, 4 Y at 3.23 Å and 4 Ag at 3.23 Å", "Ag": "4 Y at 3.12 Å and 8 Sc at 3.23 Å [cuboctahedron]", "O": "4 Sc at 2.21 Å and 2 Y at 2.36 Å [OSc₄Y₂ octahedron]"}, "lowest_mixture_of_other_formulas": [{"formula": "Sc3AgO", "space_group": "I4/mcm", "share_of_atoms": 0.667, "formation_energy_eV_per_atom": -1.475, "structure_is_from": "OQMD"}, {"formula": "Y2Ag", "space_group": "Pnma", "share_of_atoms": 0.2, "formation_energy_eV_per_atom": -0.221, "structure_is_by_analogy": true}, {"formula": "Y2O3", "space_group": "Ia-3", "share_of_atoms": 0.111, "formation_energy_eV_per_atom": -3.871, "structure_is_from": "the Materials Project"}, {"formula": "Y", "share_of_atoms": 0.022}], "energy_above_that_mixture_meV_per_atom": 74}, "structure": {"cell": {"a": 4.413, "c": 4.719}, "sites": [["Y", "1a", 0, 0, 0], ["Sc", "2e", 0, 0.5, 0.5], ["Ag", "1c", 0.5, 0.5, 0], ["O", "1b", 0, 0, 0.5]], "relaxed_in": "r²SCAN", "before_relaxation": {"source": "a calculated one from the Alexandria database", "space_group": "P4/mmm", "cell": {"a": 4.436, "c": 4.764}, "sites": [["Y", "1a", 0, 0, 0], ["Sc", "2e", 0, 0.5, 0.5], ["Ag", "1c", 0.5, 0.5, 0], ["O", "1b", 0, 0, 0.5]]}}, "notes_on_the_results": {"notes": ["Weak moments appear on a coarse mesh of k-points, but not on the finest."]}, "run_times": {"relaxation_and_ground_state": ["The learned potential PET-MAD, first guess at the structure, which DFT may not use (5 atoms): 14 s on 4 vCPUs (AMD EPYC).", "r²SCAN single point, 20 runs: from 7 s (5 atoms, 96 k-points, spin-polarised) to 47 s (10 atoms, 196 k-points, spin-polarised, light settings) on 4 vCPUs (AMD EPYC), summing to 5.7 min.", "r²SCAN single point (10 atoms, 200 k-points, spin-polarised, light settings): 10 s on 16 vCPUs (AMD EPYC).", "r²SCAN relaxation (5 atoms, 392 k-points, spin-polarised, 5 steps): 19 s on 4 vCPUs (AMD EPYC).", "r²SCAN single point with band energies (5 atoms, 490 k-points, bands at 228 k-points): 11 s on 4 vCPUs (AMD EPYC).", "Together these used 28 vCPU-minutes."]}}